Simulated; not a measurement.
{"formula": "YCu5Al", "space_group": "Pnma", "property": "relaxed structure and formation energy", "method": {"name": "r²SCAN", "program": "dft", "known_error": "On alloys and other crystals with few anions or none in our tests, it missed measured formation enthalpies by 0.05 eV per atom and volumes by 1.5% on average. Its competing phases and elements may have used any of our builds. Put on one zero, their energies agreed within 0.13 meV per atom in nine of ten, but about one magnetic run in fifty ended in another state."}, "notes": ["A learned potential took the relaxation's first steps, and DFT finished it. No distortion of lower symmetry was looked for, except any that an order of spins or orbitals brings, so the crystal may be unstable against one.", "The hull is built from a list of measured and predicted phases of these elements, in the same method. Most of those were relaxed by a learned potential and then loosely by DFT, which in a few left the potential's cell as it was.", "In our tests the cohesive energies of 22 transition metals missed by 0.4 eV per atom on average, and a compound carries its elements' errors in proportion.", "The states at the Fermi level are averaged over about 0.1 eV.", "A label such as Cu1 counts that element's sites, in the structure's order.", "The formation energy is relative to hcp Y (ferromagnetic in r²SCAN, unlike the real metal; the moments lower that metal by about 40 meV per Y atom), fcc Cu and fcc Al.", "Our list of phases has no other structure of this formula, so none was compared."], "values": {"formation_energy_eV_per_atom": -0.278, "energy_above_hull_meV_per_atom": 7, "cohesive_energy_eV_per_atom": 4.16, "band_gap_eV": 0.0, "states_at_fermi_level_per_eV_per_atom": 0.46, "unenhanced_sommerfeld_coefficient_mJ_per_K2_per_mol_of_atoms": 1.09, "density_g_per_cm3": 7.17, "volume_Å3_per_atom": 14.35, "magnetic_order": "none", "dimensions_of_bonding": 3, "is_polar": false, "nearest_neighbours_Å": {"Cu–Cu": 2.41, "Cu–Al": 2.5, "Y–Cu": 2.82}, "neighbours": {"Y": "15 Cu at 2.82 to 3.24 Å and 4 Al (1 at 3.16, 1 at 3.24 and 2 at 3.30 Å)", "Cu1": "8 Cu (5 at 2.46 to 2.55 and 3 at 2.87 to 2.90 Å), 1 Al at 2.64 Å and 3 Y (2 at 2.82 and 1 at 2.91 Å)", "Cu2": "7 Cu at 2.43 to 2.62 Å, 2 Al at 2.70 Å and 3 Y (1 at 3.15 and 2 at 3.22 Å) [icosahedron]", "Cu3": "3 Al (1 at 2.50 and 2 at 3.02 Å), 5 Cu at 2.51 to 2.87 Å and 3 Y at 2.88 Å", "Cu4": "7 Cu at 2.41 to 2.55 Å, 2 Al at 2.65 and 2.66 Å and 3 Y (1 at 3.14, 1 at 3.17 and 1 at 3.24 Å) [icosahedron]", "Al": "10 Cu at 2.50 to 3.02 Å and 4 Y (1 at 3.16, 1 at 3.24 and 2 at 3.30 Å)"}, "lowest_mixture_of_other_formulas": [{"formula": "YCu4Al", "space_group": "Cmmm", "share_of_atoms": 0.857, "formation_energy_eV_per_atom": -0.332, "structure_is_by_analogy": true}, {"formula": "Cu", "share_of_atoms": 0.143}], "energy_above_that_mixture_meV_per_atom": 7}, "structure": {"cell": {"a": 8.01, "b": 4.928, "c": 10.181}, "sites": [["Y", "4c", 0.2432, 0.25, 0.058], ["Cu", "4c", 0.0937, 0.25, 0.5159], ["Cu", "4c", 0.1825, 0.25, 0.7525], ["Cu", "4c", 0.4389, 0.25, 0.5921], ["Cu", "8d", 0.0658, 0.0054, 0.3065], ["Al", "4c", 0.3539, 0.25, 0.3562]], "relaxed_in": "r²SCAN", "before_relaxation": {"source": "a calculated one from the Alexandria database", "space_group": "Pnma", "cell": {"a": 8.089, "b": 5.012, "c": 10.221}, "sites": [["Y", "4c", 0.2437, 0.25, 0.0583], ["Cu", "4c", 0.0936, 0.25, 0.5162], ["Cu", "4c", 0.1825, 0.25, 0.7534], ["Cu", "4c", 0.4385, 0.25, 0.5895], ["Cu", "8d", 0.0661, 0.0063, 0.3057], ["Al", "4c", 0.3541, 0.25, 0.3546]]}}, "notes_on_the_results": {"notes": ["The relaxed crystal is itself among the listed phases, one from Alexandria.", "No lower state came from starting with parallel spins."]}, "run_times": {"relaxation_and_ground_state": ["The learned potential PET-MAD, first guess at the structure, which DFT may not use (28 atoms): 12 s on 4 vCPUs (Intel Xeon).", "r²SCAN single point, 5 runs (28 atoms): from 13 s (90 k-points, light settings) to 43 s (240 k-points) on 16 vCPUs (Intel Xeon), summing to 2.4 min.", "r²SCAN relaxation (28 atoms, 96 k-points, 5 steps): 39 s on 16 vCPUs (Intel Xeon).", "r²SCAN single point with band energies (28 atoms, 108 k-points, bands at 135 k-points): 56 s on 16 vCPUs (Intel Xeon).", "Together these used 65 vCPU-minutes."]}}